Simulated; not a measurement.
{"formula": "Mg6AgIn", "space_group": "P-6m2", "property": "relaxed structure and formation energy", "method": {"name": "r²SCAN", "program": "dft", "known_error": "On alloys and other crystals with few anions or none in our tests, it missed measured formation enthalpies by 0.05 eV per atom and volumes by 1.5% on average. Its competing phases and elements may have used one too. Put on one zero, their energies agreed within 0.13 meV per atom in nine of ten, but about one magnetic run in fifty ended in another state."}, "notes": ["A learned potential took the relaxation's first steps, and DFT finished it. No distortion of lower symmetry was looked for, except any that an order of spins or orbitals brings, so the crystal may be unstable against one.", "The hull is built from a list of measured and predicted phases of these elements, in the same method. Most of those were relaxed by a learned potential and then loosely by DFT, which in a few left the potential's cell as it was.", "In our tests the cohesive energies of 22 transition metals missed by 0.4 eV per atom on average, and a compound carries its elements' errors in proportion.", "The states at the Fermi level are averaged over about 0.1 eV.", "A label such as Mg1 counts that element's sites, in the structure's order.", "The formation energy is relative to hcp Mg, fcc Ag and tetragonal In.", "Our list of phases has no other structure of this formula, so none was compared."], "values": {"formation_energy_eV_per_atom": -0.102, "energy_above_hull_meV_per_atom": 19, "cohesive_energy_eV_per_atom": 2.04, "band_gap_eV": 0.0, "states_at_fermi_level_per_eV_per_atom": 0.29, "unenhanced_sommerfeld_coefficient_mJ_per_K2_per_mol_of_atoms": 0.69, "density_g_per_cm3": 3.65, "volume_Å3_per_atom": 20.94, "magnetic_order": "none", "dimensions_of_bonding": 3, "is_polar": false, "nearest_neighbours_Å": {"Mg–Ag": 3.02, "Mg–In": 3.06}, "neighbours": {"Mg1": "2 In at 3.06 Å, 8 Mg (4 at 3.07, 2 at 3.12 and 2 at 3.14 Å) and 2 Ag at 3.13 Å [anticuboctahedron]", "Mg2": "2 Ag at 3.02 Å, 8 Mg (2 at 3.03, 4 at 3.07 and 2 at 3.23 Å) and 2 In at 3.13 Å [anticuboctahedron]", "Ag": "12 Mg (6 at 3.02 and 6 at 3.13 Å) [anticuboctahedron]", "In": "12 Mg (6 at 3.06 and 6 at 3.13 Å) [anticuboctahedron]"}, "lowest_mixture_of_other_formulas": [{"formula": "Mg26Ag7", "space_group": "Fm-3", "share_of_atoms": 0.476, "formation_energy_eV_per_atom": -0.117, "structure_is_from": "the Materials Project"}, {"formula": "Mg3In", "space_group": "Pm-3m", "share_of_atoms": 0.308, "formation_energy_eV_per_atom": -0.111, "structure_is_from": "the Materials Project"}, {"formula": "Mg6AgIn2", "space_group": "P-62m", "share_of_atoms": 0.216, "formation_energy_eV_per_atom": -0.145, "structure_is_from": "Alexandria"}], "energy_above_that_mixture_meV_per_atom": 19}, "structure": {"cell": {"a": 6.265, "c": 4.927}, "sites": [["Mg", "3j", 0.5005, 0.4995, 0], ["Mg", "3k", 0.8387, 0.1613, 0.5], ["Ag", "1a", 0, 0, 0], ["In", "1d", "1/3", "2/3", 0.5]], "relaxed_in": "r²SCAN", "before_relaxation": {"source": "a calculated one from the Open Quantum Materials Database", "space_group": "P-6m2", "cell": {"a": 6.277, "c": 4.986}, "sites": [["Mg", "3j", 0.5007, 0.4993, 0], ["Mg", "3k", 0.8378, 0.1622, 0.5], ["Ag", "1a", 0, 0, 0], ["In", "1d", "1/3", "2/3", 0.5]]}}, "notes_on_the_results": {"notes": ["The relaxed crystal is itself among the listed phases, one from OQMD.", "No moments survive from a start with parallel spins.", "Its electrons could fill whole bands, but these overlap the next by at least 1.88 eV."]}, "run_times": {"relaxation_and_ground_state": ["The learned potential PET-MAD, first guess at the structure, which DFT may not use (8 atoms): 14 s on 4 vCPUs (Intel Xeon).", "r²SCAN single point, 4 runs (8 atoms): from 7 s (252 k-points, light settings) to 22 s (640 k-points) on 4 vCPUs (AMD EPYC), summing to 46 s.", "r²SCAN relaxation (8 atoms, 288 k-points, 5 steps): 12 s on 4 vCPUs (AMD EPYC).", "r²SCAN single point with band energies (8 atoms, 392 k-points, bands at 136 k-points): 25 s on 4 vCPUs (AMD EPYC).", "Together these used 6.5 vCPU-minutes."]}}